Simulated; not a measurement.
{"formula": "Ni2Pd13", "space_group": "P-1", "property": "electric field gradients and quadrupole couplings", "method": {"name": "r²SCAN", "program": "our DFT code", "known_error": "These runs use our DFT code's usual PAW data, as the ground state did."}, "notes": ["The gradients are for atoms at rest. Vzz is the tensor's principal value of largest size. A coupling is the size of eQVzz/h, for the isotope's tabulated quadrupole moment Q (Stone, IAEA, INDC(NDS)-0833, 2021). A site's number counts its element's sites in the structure's order.", "The gradients are those of the magnetic state, whose order, uneven filling of the orbitals or slight distortion can give a site a gradient or an asymmetry that the structure's symmetry forbids. Where it makes a site's atoms differ, the largest is given. An NQR line leaves out the hyperfine field of that order, which would split it.", "The remaining notes are on the crystal's structure and ground state.", "r²SCAN can give a metal moments that are too large, or that the real one lacks, and can choose the wrong order."], "caution": "Some of these results are doubtful; see the notes after them.", "structure": {"cell": {"a": 4.743, "b": 6.704, "c": 7.263, "alpha": 71.64, "beta": 84.21, "gamma": 89.49}, "sites": [["Ni", "2i", 0.0674, 0.1341, 0.6001], ["Pd", "1a", 0, 0, 0], ["Pd", "2i", 0.1373, 0.2579, 0.2095], ["Pd", "2i", 0.1977, 0.4002, 0.7994], ["Pd", "2i", 0.2632, 0.533, 0.4018], ["Pd", "2i", 0.3337, 0.6673, 0.999], ["Pd", "2i", 0.3828, 0.8089, 0.5944], ["Pd", "2i", 0.473, 0.9304, 0.2042]], "relaxed_in": "r²SCAN", "starting_structure": "a calculated one from the Alexandria database"}, "values": {"sites": {"Ni": {"Vzz_1e21_V_per_m2": 2.09, "asymmetry": 0.66, "Vzz_axis": "at 44° to its shortest bond (to Pd)", "isotope": "61Ni", "quadrupole_coupling_size_MHz": 8.17, "highest_NQR_line_MHz": 4.38}, "Pd1": {"Vzz_1e21_V_per_m2": -1.17, "asymmetry": 0.68, "isotope": "105Pd", "quadrupole_coupling_size_MHz": 18.7, "highest_NQR_line_MHz": 5.22}, "Pd2": {"Vzz_1e21_V_per_m2": 0.93, "asymmetry": 0.53, "isotope": "105Pd", "quadrupole_coupling_size_MHz": 14.8, "highest_NQR_line_MHz": 4.23}, "Pd3": {"Vzz_1e21_V_per_m2": -0.67, "asymmetry": 0.26, "isotope": "105Pd", "quadrupole_coupling_size_MHz": 10.6, "highest_NQR_line_MHz": 3.15}, "Pd4": {"Vzz_1e21_V_per_m2": -0.8, "asymmetry": 0.62, "isotope": "105Pd", "quadrupole_coupling_size_MHz": 12.7, "highest_NQR_line_MHz": 3.59}, "Pd5": {"Vzz_1e21_V_per_m2": 0.95, "asymmetry": 0.39, "isotope": "105Pd", "quadrupole_coupling_size_MHz": 15.1, "highest_NQR_line_MHz": 4.42}, "Pd6": {"Vzz_1e21_V_per_m2": 1.66, "asymmetry": 0.09, "isotope": "105Pd", "quadrupole_coupling_size_MHz": 26.4, "highest_NQR_line_MHz": 7.92}, "Pd7": {"Vzz_1e21_V_per_m2": 1.07, "asymmetry": 0.55, "isotope": "105Pd", "quadrupole_coupling_size_MHz": 17.1, "highest_NQR_line_MHz": 4.87}}}, "ground_state": {"method": "r²SCAN", "program": "our DFT code", "energy_above_hull_meV_per_atom": 12, "magnetic_order": "ferromagnetic"}, "notes_on_the_results": {"notes": ["The gradient at Pd1, Pd2, Pd3, Pd4, Pd5, Pd6 and Pd7 is what is left of large parts that cancel. In our repeats of gradients over 0.3 × 10²¹ V/m² that passed our other checks, our DFT code's and VASP's sizes differed by over a quarter at 3 of 36 sites of Pd.", "The gradient at Ni is less sure than the known error says. In our repeats of gradients over 0.3 × 10²¹ V/m² that passed our other checks, our DFT code's and VASP's sizes differed by over a quarter at 17 of 48 sites of Ni, against 4% of the sites of most other elements.", "At Pd1, Pd2, Pd3, Pd4, Pd5, Pd6 and Pd7, a coarser mesh of k-points may change the gradient by up to a quarter, or by 0.04 × 10²¹ V/m² where it is small."]}, "run_times": {"this_property": ["Our DFT code, r²SCAN single point with electric field gradients (15 atoms, 896 k-points, spin-polarised): 15 min on 16 vCPUs (Intel Xeon).", "Our DFT code, r²SCAN single point with electric field gradients on a coarser k-mesh as a check (15 atoms, 432 k-points, spin-polarised): 3.1 min on 16 vCPUs (Intel Xeon).", "Together these used 4.9 vCPU-hours."]}}